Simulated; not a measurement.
{"formula": "ScPSe2S2", "space_group": "P-1", "property": "refractive index and optical absorption", "method": {"name": "r²SCAN+rVV10 by independent particles, moved to HSE06's gap, without excitons, local fields, phonons or spin–orbit coupling", "program": "dft", "known_error": "In our tests on 54 crystals with direct gaps over 1.2 eV, it missed the refractive index measured below the gap by 3% on average, while Abbe numbers were about a quarter too high, and absorption near the edge was often only half the measured."}, "notes": ["Local fields would lower the index and the absorption most for light polarised perpendicular to its layers. In our tests on four layered semiconductors, that index less the one within the layers was 0.2 to 0.6 too high, so a large birefringence may be half the real one, and a small one many times too small or of the wrong sign.", "The onsets share the error of HSE06's gap. In our tests on 150 semiconductors to which it gave 1 to 4 eV, HSE06 missed the measured gap by 0.3 eV on average, and was up to about 1 eV too narrow in ionic ones.", "The remaining notes are on the crystal's structure and ground state.", "The gap in r²SCAN+rVV10 is typically 20 to 30% too narrow, by our tests."], "values": {"refractive_index_at_long_wavelengths": 2.52, "electronic_permittivity": 6.33, "refractive_index_at_589_nm": 2.72, "refractive_index_at_589_nm_by_polarisation": {"at 33° from c": 2.56, "at 28° from b": 2.68, "at 6° from a": 2.91}, "birefringence_at_long_wavelengths": 0.276, "birefringence_at_589_nm": 0.354, "abbe_number": null, "onset_of_direct_absorption_at_1_per_μm_eV": 2.43, "onset_above_band_gap_eV": 0.21, "onset_of_direct_absorption_at_10_per_μm_eV": 3.31, "direct_absorption_at_589_nm_per_μm": 0, "efficiency_of_an_ideal_solar_cell_0.5_μm_thick_by_direct_absorption_percent": 12.3}, "structure": {"cell": {"a": 6.437, "b": 6.606, "c": 6.938, "alpha": 84.02, "beta": 88.75, "gamma": 78.58}, "sites": [["Sc", "2i", 0.2077, 0.1918, 0.0655], ["P", "2i", 0.3136, 0.7714, 0.8152], ["Se", "2i", 0.0689, 0.0559, 0.7385], ["Se", "2i", 0.4102, 0.2715, 0.3719], ["S", "2i", 0.1261, 0.5531, 0.8098], ["S", "2i", 0.4148, 0.7874, 0.0916]], "relaxed_in": "r²SCAN+rVV10", "starting_structure": "a calculated one from the Open Quantum Materials Database"}, "ground_state": {"method": "r²SCAN+rVV10", "program": "dft", "energy_above_hull_meV_per_atom": 5, "magnetic_order": "none"}, "notes_on_the_results": {"notes": ["Every transition is moved up by 0.63 eV, which makes the least direct gap 2.32 eV, as in HSE06. The band gap in HSE06 is 2.23 eV, and without phonons nothing is absorbed between the two.", "The transition across r²SCAN+rVV10's least direct gap, at Γ, is forbidden or nearly so: its Kane energy 2|p|²/m is under 0.01 eV. The first transition at that point whose mean Kane energy is 1 eV or more lies 2.02 eV higher.", "Some polarisation reaches 1 per μm at 2.41 eV, and at 2.76 eV all of them do, a spread of 0.35 eV. The first polarisation lies at 36° from a and the last at 25° from c, 88° apart.", "Up to 9 eV, the mean ε₂, smoothed by 0.1 eV, has a peak of 8.7 at 5.4 eV.", "The mean index rises by 0.2172 from 656 to 486 nm, for an Abbe number of 7.9, which doesn't count, since the crystal absorbs at or near those wavelengths.", "Sunlight (AM1.5G) offers 10.2 mA/cm² above the band gap of 2.23 eV, of which a film 500 nm thick on a mirror, with no reflection at its front, absorbs 7.0 by direct transitions. With only the radiative loss of a perfect absorber with that gap, a film's efficiency would be 12.3%."]}, "run_times": {"this_property": ["HSE06 single point with band energies (12 atoms, 36 k-points, bands at 6 k-points): 20 s on 16 vCPUs (AMD EPYC).", "r²SCAN+rVV10 single point with independent-particle optics (12 atoms, 60 k-points, 124 bands, k·p interpolation between the k-points): 21 s on 16 vCPUs (AMD EPYC).", "r²SCAN+rVV10 single point with independent-particle optics (12 atoms, 60 k-points, 1 k-point for the optics, 31 empty bands): 14 s on 16 vCPUs (AMD EPYC).", "Together these used 15 vCPU-minutes."]}}